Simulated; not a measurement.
{"material": "Ni(111) on Sr₂TiO₄(001) (K₂NiF₄ structure)", "family": "metal films on oxides and halides", "design": {"metal": "Ni(111)", "substrate": "Sr2TiO4(001)"}, "interface": "Ni(111) on Sr₂TiO₄(001) (K₂NiF₄ structure)", "metal_structure": "fcc", "model": "A clean film on a clean face, at 0 K. It is strained to a common cell with at least six of its atoms to a layer, and never to a smaller one or a multiple of that, even where the two lattices match, so it usually meets the face at many different sites. The work of adhesion is the work to part them, or twice the metal's surface energy if that is less. The contact angle follows from it by the Young–Dupré equation.", "method": "r²SCAN+rVV10 with PAW at 450 eV, in the DFT code. The learned potential PET-MAD searched for the face's reconstruction and the film's placing, and DFT relaxed the lowest that it found, with the ceramic's lower half held and the film's outer layers rigid. There is no dipole correction. Each material's crystal and surface energy, and an insulator's band edges, were calculated once beforehand, and aren't among this design's timed runs.", "check_against_measurements": {"summary": "The work of adhesion was compared with published wetting, mostly read at second hand (Harding 1970, Ogino 1973, Li 1992, Gladkikh 2015, and others). Nearly all is of liquid drops, whose works were divided by 0.78, the median ratio of the liquids' measured tensions to the calculated surface energies. On 46 pairs, changes were 0.73 J/m² off, against 0.84 for predicting none, but changes of substrate alone were no better than predicting none, and Fe, Co and Ni on silica came out about 1 J/m² too low. So the least change is supported only for a change of metal. A single contact angle, fitted to all pairs, does better, at 0.60. Pairs that reacted in the laboratory were left out, though some are allowed here, such as Ti on MgO. The angle was not scored, and the height and the barrier are unchecked. Three pairs that were found later, on Y₂O₃ and BaTiO₃, were missed by 0.4 to 0.6 J/m², and leave those figures nearly as they are. Only 16 of the listed crystals were compared, so the rest are unchecked, as are films of Sb, Bi and compounds.", "properties": {"work of adhesion": {"bar": "missed, with an error in a change of 0.73 J/m² where at most 0.45 was allowed, and 73% of signs right where 80% were needed", "least_change_taken_as_resolved": "0.8 J/m²"}}, "failed": {"a work of adhesion's change between two substrates": "an error in a change of 0.68 J/m², against a bar of 0.45 and 0.60 for predicting no change"}}, "warnings": ["A barrier below about 1 eV may be no barrier at all, since r²SCAN's Fermi level stops near its own conduction edge, which lies up to 0.8 eV below HSE06's.", "The pair was screened for reactions by a potential with no spin, which can miss this metal's.", "There is no Hubbard U, and no spin unless the metal is a magnet, so electrons that pass to the oxide's cations are poorly described."], "work_of_adhesion_J_per_m2": 1.14, "work_to_part_J_per_m2": 1.14, "work_to_part_before_sides_relax_J_per_m2": 1.85, "work_to_part_by_PET_MAD_J_per_m2": 0.83, "given_back_as_sides_relax_J_per_m2": {"film": 0.62, "ceramic": 0.09}, "contact_angle_degrees": 123, "metal_surface_energy_J_per_m2": 2.47, "ceramic_surface_energy_mean_of_both_faces_J_per_m2": 0.91, "first_layer_above_highest_ceramic_atom_angstrom": 2.4, "first_layer_to_nearest_ceramic_atom": {"Ni–O": {"least_angstrom": 1.97, "mean_angstrom": 2.91, "film_atoms": 15, "film_atoms_near_the_least": 4, "near_means_within_angstrom": 0.35}, "Ni–Sr": {"least_angstrom": 2.91, "mean_angstrom": 3.11, "film_atoms": 15, "film_atoms_near_the_least": 12, "near_means_within_angstrom": 0.35}, "Ni–Ti": {"least_angstrom": 3.99, "mean_angstrom": 4.72, "film_atoms": 15, "film_atoms_near_the_least": 4, "near_means_within_angstrom": 0.35}}, "in_the_top_angstrom_of_a_cell_of_the_bare_face": "1 O and 1 Sr", "area_angstrom2": 75.1, "film_principal_strains": [-0.0001, -0.0379], "angle_as_laid_between_film_shortest_in_plane_bond_and_face_shortest_repeat_degrees": 12.5, "k_mesh": [3, 3, 1], "electron_barrier_with_HSE06_edges_eV": 0.86, "ceramic_HSE06_gap_on_its_mesh_eV": 3.54, "barrier_range_over_the_middle_atoms_eV": 0.46, "barrier_definition": "The bulk's HSE06 conduction edge, lined up on the electrostatic potential at the slab's middle atoms, less the slab's r²SCAN+rVV10 Fermi level. The range is the span of those atoms' line-ups. That span is between single sites of a thin, relaxed slab, and isn't the mean's error. In 173 test designs the innermost atoms alone moved the mean by at most about 0.25 eV.", "bulk_HSE06_and_r2SCAN_edges_seconds_on_16_CPUs": 85, "crystals": ["Sr₂TiO₄ is indexed in I4/mmm, with a = 3.875 Å, c = 12.558 Å, as DFT relaxed it. It started from the Crystallography Open Database's entry 1517788, which PET-MAD relaxed first."], "structure_relaxed_by_PET_MAD": {"cell_angstrom": [[3.875, 7.75, 0.0], [-7.75, 3.875, 0.0], [0.0, 0.0, 29.833]], "elements": ["O", "O", "O", "O", "O", "Sr", "Sr", "Sr", "Sr", "Sr", "Ti", "Ti", "Ti", "Ti", "Ti", "O", "O", "O", "O", "O", "O", "O", "O", "O", "O", "Sr", "Sr", "Sr", "Sr", "Sr", "O", "O", "O", "O", "O", "O", "O", "O", "O", "O", "Sr", "Sr", "Sr", "Sr", "Sr", "Ti", "Ti", "Ti", "Ti", "Ti", "O", "O", "O", "O", "O", "O", "O", "O", "O", "O", "Sr", "Sr", "Sr", "Sr", "Sr", "O", "O", "O", "O", "O", "Ni", "Ni", "Ni", "Ni", "Ni", "Ni", "Ni", "Ni", "Ni", "Ni", "Ni", "Ni", "Ni", "Ni", "Ni", "Ni", "Ni", "Ni", "Ni", "Ni", "Ni", "Ni", "Ni", "Ni", "Ni", "Ni", "Ni", "Ni", "Ni", "Ni", "Ni", "Ni", "Ni", "Ni", "Ni", "Ni", "Ni", "Ni", "Ni", "Ni", "Ni", "Ni", "Ni", "Ni", "Ni", "Ni", "Ni", "Ni", "Ni", "Ni", "Ni", "Ni", "Ni", "Ni", "Ni", "Ni", "Ni", "Ni", "Ni", "Ni"], "positions_angstrom": [[-3.874, 3.878, 5.5], [-3.874, 7.753, 5.5], [0.001, 0.003, 5.5], [0.001, 3.878, 5.5], [0.001, 7.753, 5.5], [-1.941, 5.809, 5.659], [-1.941, 9.684, 5.659], [-5.816, 5.809, 5.659], [1.934, 5.809, 5.659], [-1.941, 1.934, 5.659], [-3.876, 3.873, 7.447], [-3.876, 7.748, 7.447], [-3.876, 11.623, 7.447], [-0.001, 3.873, 7.447], [-0.001, 7.748, 7.447], [-1.939, 3.872, 7.456], [-1.939, 7.747, 7.456], [-5.814, 3.872, 7.456], [1.936, 3.872, 7.456], [1.936, 7.747, 7.456], [-3.879, 5.811, 7.457], [-3.879, 9.686, 7.457], [-0.004, 1.936, 7.457], [-0.004, 5.811, 7.457], [-0.004, 9.686, 7.457], [-1.938, 5.812, 9.307], [-1.938, 9.687, 9.307], [-5.812, 5.812, 9.307], [1.938, 5.812, 9.307], [-1.938, 1.938, 9.307], [-3.875, 3.875, 9.466], [-3.875, 7.75, 9.466], [0.0, 0.0, 9.466], [0.0, 3.875, 9.466], [0.0, 7.75, 9.466], [-1.959, 5.832, 11.81], [-1.981, 9.709, 11.844], [-5.76, 5.8, 11.849], [1.969, 5.797, 11.81], [-1.927, 1.94, 11.762], [-3.851, 3.867, 11.951], [-3.872, 7.751, 11.95], [-0.02, 0.015, 11.95], [-0.005, 3.855, 11.941], [0.012, 7.772, 11.939], [-1.915, 5.802, 13.766], [-1.955, 9.7, 13.788], [-5.789, 5.808, 13.795], [1.921, 5.826, 13.765], [-1.935, 1.942, 13.805], [-3.845, 5.8, 13.845], [-3.893, 9.708, 13.84], [0.038, 1.931, 13.792], [0.006, 5.816, 13.711], [-0.025, 9.703, 13.779], [-1.922, 3.881, 13.738], [-1.943, 7.749, 13.804], [-5.805, 3.88, 13.884], [1.956, 3.884, 13.81], [1.935, 7.752, 13.735], [-3.827, 3.866, 15.65], [-3.866, 7.752, 15.585], [-0.047, 0.011, 15.643], [0.034, 3.827, 15.59], [-0.023, 7.803, 15.572], [-1.778, 5.724, 15.817], [-2.015, 9.61, 15.842], [-5.718, 5.907, 15.856], [1.791, 5.916, 15.818], [-1.938, 1.941, 15.662], [-1.329, 5.521, 17.681], [-1.699, 3.159, 18.349], [1.711, 8.487, 18.328], [1.346, 6.146, 17.679], [-2.951, 7.058, 18.379], [-3.54, 4.738, 18.418], [-3.956, 2.324, 18.377], [-0.606, 7.738, 18.378], [-4.782, 8.475, 18.384], [-5.462, 6.16, 17.731], [-5.809, 3.893, 18.388], [-2.283, 9.385, 17.708], [0.595, 3.984, 18.427], [-7.658, 5.45, 18.376], [-4.187, 10.786, 18.408], [-0.15, 6.296, 20.132], [-0.717, 4.034, 20.35], [-1.233, 1.718, 20.344], [2.119, 7.113, 20.276], [-1.966, 7.914, 20.343], [-2.456, 5.605, 20.303], [-3.044, 3.283, 20.355], [0.335, 8.677, 20.357], [-3.765, 9.436, 20.316], [-4.32, 7.104, 20.296], [-4.852, 4.822, 20.352], [-1.502, 10.222, 20.281], [-6.1, 8.697, 20.36], [-6.612, 6.379, 20.28], [-7.176, 4.05, 20.367], [0.782, 7.347, 22.332], [0.265, 5.022, 22.332], [-0.252, 2.697, 22.332], [-0.768, 0.372, 22.332], [-1.027, 8.897, 22.332], [-1.544, 6.572, 22.332], [-2.06, 4.247, 22.332], [-2.577, 1.922, 22.332], [-2.835, 10.447, 22.332], [-3.352, 8.122, 22.332], [-3.868, 5.797, 22.332], [-4.385, 3.472, 22.332], [-5.16, 9.672, 22.332], [-5.677, 7.347, 22.332], [-6.194, 5.022, 22.332], [-1.113, 5.281, 24.333], [-1.63, 2.956, 24.333], [1.729, 8.381, 24.333], [1.212, 6.056, 24.333], [-2.921, 6.831, 24.333], [-3.438, 4.506, 24.333], [-3.955, 2.181, 24.333], [-0.596, 7.606, 24.333], [-4.73, 8.381, 24.333], [-5.246, 6.056, 24.333], [-5.763, 3.731, 24.333], [-2.405, 9.156, 24.333], [0.695, 3.731, 24.333], [-7.571, 5.281, 24.333], [-4.213, 10.706, 24.333]]}, "structure_relaxed_by_DFT": {"cell_angstrom": [[3.875, 7.75, 0.0], [-7.75, 3.875, 0.0], [0.0, 0.0, 29.833]], "elements": ["O", "O", "O", "O", "O", "Sr", "Sr", "Sr", "Sr", "Sr", "Ti", "Ti", "Ti", "Ti", "Ti", "O", "O", "O", "O", "O", "O", "O", "O", "O", "O", "Sr", "Sr", "Sr", "Sr", "Sr", "O", "O", "O", "O", "O", "O", "O", "O", "O", "O", "Sr", "Sr", "Sr", "Sr", "Sr", "Ti", "Ti", "Ti", "Ti", "Ti", "O", "O", "O", "O", "O", "O", "O", "O", "O", "O", "Sr", "Sr", "Sr", "Sr", "Sr", "O", "O", "O", "O", "O", "Ni", "Ni", "Ni", "Ni", "Ni", "Ni", "Ni", "Ni", "Ni", "Ni", "Ni", "Ni", "Ni", "Ni", "Ni", "Ni", "Ni", "Ni", "Ni", "Ni", "Ni", "Ni", "Ni", "Ni", "Ni", "Ni", "Ni", "Ni", "Ni", "Ni", "Ni", "Ni", "Ni", "Ni", "Ni", "Ni", "Ni", "Ni", "Ni", "Ni", "Ni", "Ni", "Ni", "Ni", "Ni", "Ni", "Ni", "Ni", "Ni", "Ni", "Ni", "Ni", "Ni", "Ni", "Ni", "Ni", "Ni", "Ni", "Ni", "Ni"], "positions_angstrom": [[-3.874, 3.878, 5.5], [-3.874, 7.753, 5.5], [0.001, 0.003, 5.5], [0.001, 3.878, 5.5], [0.001, 7.753, 5.5], [-1.941, 5.809, 5.659], [-1.941, 9.684, 5.659], [-5.816, 5.809, 5.659], [1.934, 5.809, 5.659], [-1.941, 1.934, 5.659], [-3.876, 3.873, 7.447], [-3.876, 7.748, 7.447], [-3.876, 11.623, 7.447], [-0.001, 3.873, 7.447], [-0.001, 7.748, 7.447], [-1.939, 3.872, 7.456], [-1.939, 7.747, 7.456], [-5.814, 3.872, 7.456], [1.936, 3.872, 7.456], [1.936, 7.747, 7.456], [-3.879, 5.811, 7.457], [-3.879, 9.686, 7.457], [-0.004, 1.936, 7.457], [-0.004, 5.811, 7.457], [-0.004, 9.686, 7.457], [-1.938, 5.812, 9.307], [-1.938, 9.687, 9.307], [-5.812, 5.812, 9.307], [1.938, 5.812, 9.307], [-1.938, 1.938, 9.307], [-3.875, 3.875, 9.466], [-3.875, 7.75, 9.466], [0.0, 0.0, 9.466], [0.0, 3.875, 9.466], [0.0, 7.75, 9.466], [-1.958, 5.814, 11.773], [-1.982, 9.685, 11.807], [-5.758, 5.783, 11.807], [1.965, 5.782, 11.769], [-1.932, 1.925, 11.731], [-3.854, 3.858, 11.927], [-3.87, 7.737, 11.928], [-0.013, -0.006, 11.926], [-0.001, 3.847, 11.914], [0.002, 7.754, 11.914], [-1.912, 5.78, 13.743], [-1.952, 9.679, 13.761], [-5.788, 5.789, 13.76], [1.919, 5.813, 13.733], [-1.935, 1.922, 13.764], [-3.846, 5.779, 13.807], [-3.895, 9.688, 13.8], [0.034, 1.908, 13.749], [0.005, 5.797, 13.672], [-0.024, 9.682, 13.747], [-1.922, 3.858, 13.704], [-1.946, 7.728, 13.775], [-5.807, 3.858, 13.836], [1.953, 3.863, 13.77], [1.932, 7.735, 13.701], [-3.827, 3.846, 15.612], [-3.881, 7.74, 15.539], [-0.038, -0.006, 15.603], [0.039, 3.798, 15.539], [-0.028, 7.781, 15.532], [-1.766, 5.69, 15.767], [-2.012, 9.593, 15.799], [-5.724, 5.869, 15.801], [1.789, 5.889, 15.755], [-1.935, 1.92, 15.625], [-1.285, 5.454, 17.684], [-1.679, 3.095, 18.329], [1.73, 8.458, 18.318], [1.341, 6.115, 17.669], [-2.944, 6.983, 18.375], [-3.515, 4.665, 18.421], [-3.968, 2.266, 18.394], [-0.58, 7.659, 18.39], [-4.751, 8.461, 18.395], [-5.397, 6.129, 17.733], [-5.793, 3.839, 18.39], [-2.31, 9.311, 17.727], [0.644, 3.92, 18.413], [-7.608, 5.412, 18.396], [-4.188, 10.768, 18.409], [-0.17, 6.332, 20.26], [-0.72, 4.048, 20.325], [-1.224, 1.717, 20.358], [2.126, 7.128, 20.284], [-1.978, 7.928, 20.331], [-2.486, 5.608, 20.326], [-3.025, 3.281, 20.358], [0.339, 8.684, 20.362], [-3.773, 9.457, 20.333], [-4.322, 7.127, 20.308], [-4.847, 4.831, 20.354], [-1.487, 10.233, 20.324], [-6.115, 8.705, 20.358], [-6.622, 6.382, 20.319], [-7.159, 4.052, 20.374], [0.774, 7.378, 22.356], [0.258, 5.054, 22.356], [-0.259, 2.729, 22.356], [-0.776, 0.404, 22.356], [-1.034, 8.928, 22.356], [-1.551, 6.604, 22.356], [-2.067, 4.279, 22.356], [-2.584, 1.954, 22.356], [-2.842, 10.478, 22.356], [-3.359, 8.153, 22.356], [-3.876, 5.829, 22.356], [-4.392, 3.504, 22.356], [-5.167, 9.704, 22.356], [-5.684, 7.378, 22.356], [-6.201, 5.054, 22.356], [-1.12, 5.312, 24.357], [-1.637, 2.987, 24.357], [1.722, 8.412, 24.357], [1.205, 6.087, 24.357], [-2.928, 6.862, 24.357], [-3.445, 4.537, 24.357], [-3.962, 2.212, 24.357], [-0.603, 7.637, 24.357], [-4.737, 8.412, 24.357], [-5.253, 6.087, 24.357], [-5.77, 3.762, 24.357], [-2.412, 9.187, 24.357], [0.688, 3.762, 24.357], [-7.578, 5.312, 24.357], [-4.22, 10.737, 24.357]]}, "run_times": ["search of a film's placings with PET-MAD (130 atoms): 117 s on 16 vCPUs (AMD EPYC).", "r²SCAN+rVV10 relaxation of a slab (130 atoms): 412 s on 60 vCPUs (Intel Xeon).", "r²SCAN+rVV10 relaxation of a slab, 4 runs (60 to 70 atoms): 95 to 1,555 s each on 16 vCPUs (AMD EPYC).", "r²SCAN+rVV10 levels of a slab (130 atoms): 195 s on 60 vCPUs (AMD EPYC)."]}